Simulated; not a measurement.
{"formula": "KTcCl3", "space_group": "C2/c", "property": "infrared spectrum", "method": {"name": "r²SCAN+rVV10, from the harmonic vibrations at Γ and the Born charges, with the response to a field in r²SCAN", "program": "dft", "known_error": "In our tests of r²SCAN on 200 measured infrared and Raman lines of 41 crystals, half of the frequencies were within 1.6% and nine in ten within 7%, soft ones worst, but no intensity was compared with a measurement."}, "notes": ["By symmetry, the optical modes are 15Ag + 15Bg, seen in Raman spectra alone; and 14Au + 13Bu, seen in infrared spectra alone.", "Only a few kinds of bond are examined in naming a mode's motion, so it may also stretch others.", "The lines are at their harmonic, transverse frequencies. Stability away from Γ wasn't calculated. Intensities are areas, averaged over directions and for a mole of the formula as it's written. A relative one has the largest as 100, and is null where symmetry forbids the line. Brackets give the direction of the field that is absorbed. Only the main shares of the kinetic energy are given.", "The remaining notes are on the crystal's structure and ground state.", "The gap of a halide in r²SCAN+rVV10 is typically 25 to 35% too narrow, by our tests."], "structure": {"cell": {"a": 8.258, "b": 13.81, "c": 8.631, "beta": 93.27}, "sites": [["K", "8f", 0.0433, 0.1658, 0.4901], ["Tc", "8f", 0.0921, 0.4498, 0.1761], ["Cl", "8f", 0.053, 0.3916, 0.5578], ["Cl", "8f", 0.1837, 0.0169, 0.1711], ["Cl", "8f", 0.221, 0.2938, 0.2082]], "relaxed_in": "r²SCAN+rVV10", "starting_structure": "a calculated one from the Materials Project"}, "values": {"infrared_active_lines": 27, "strongest_line_cm-1": 310, "its_intensity_km_per_mol": 133, "total_intensity_km_per_mol": 435, "highest_polar_longitudinal_frequency_cm-1": 401, "lines": [{"frequency_cm-1": 34, "symmetry": "Bu (⊥ b)", "relative_intensity": 22, "raman_active": false, "kinetic_energy": "K 51%, Cl 44%"}, {"frequency_cm-1": 43, "symmetry": "Au (∥ b)", "relative_intensity": 0, "raman_active": false, "kinetic_energy": "Cl 72%"}, {"frequency_cm-1": 46, "symmetry": "Bg", "relative_intensity": null, "raman_active": true, "kinetic_energy": "K 69%, Cl 23%"}, {"frequency_cm-1": 54, "symmetry": "Bg", "relative_intensity": null, "raman_active": true, "kinetic_energy": "Cl 60%, Tc 36%", "motion": "turns Tc₂Cl₆ groups"}, {"frequency_cm-1": 65, "symmetry": "Bg", "relative_intensity": null, "raman_active": true, "kinetic_energy": "Cl 47%, K 38%, Tc 16%", "motion": "turns Tc₂Cl₆ groups"}, {"frequency_cm-1": 67, "symmetry": "Ag", "relative_intensity": null, "raman_active": true, "kinetic_energy": "K 92%"}, {"frequency_cm-1": 71, "symmetry": "Au (∥ b)", "relative_intensity": 0, "raman_active": false, "kinetic_energy": "K 90%"}, {"frequency_cm-1": 75, "symmetry": "Bu (⊥ b)", "relative_intensity": 5, "raman_active": false, "kinetic_energy": "Cl 48%, K 35%, Tc 17%"}, {"frequency_cm-1": 82, "symmetry": "Ag", "relative_intensity": null, "raman_active": true, "kinetic_energy": "Cl 54%, Tc 32%", "motion": "turns Tc₂Cl₆ groups"}, {"frequency_cm-1": 89, "symmetry": "Ag", "relative_intensity": null, "raman_active": true, "kinetic_energy": "Cl 51%, K 42%"}, {"frequency_cm-1": 91, "symmetry": "Bu (⊥ b)", "relative_intensity": 0, "raman_active": false, "kinetic_energy": "K 63%, Cl 37%"}, {"frequency_cm-1": 96, "symmetry": "Bg", "relative_intensity": null, "raman_active": true, "kinetic_energy": "Cl 69%, K 25%"}, {"frequency_cm-1": 104, "symmetry": "Bu (⊥ b)", "relative_intensity": 22, "raman_active": false, "kinetic_energy": "K 58%, Cl 32%"}, {"frequency_cm-1": 106, "symmetry": "Au (∥ b)", "relative_intensity": 10, "raman_active": false, "kinetic_energy": "Cl 55%, K 32%", "motion": "bends Tc₂Cl₆ groups"}, {"frequency_cm-1": 111, "symmetry": "Au (∥ b)", "relative_intensity": 8, "raman_active": false, "kinetic_energy": "Cl 82%, K 15%", "motion": "bends Tc₂Cl₆ groups"}, {"frequency_cm-1": 112, "symmetry": "Ag", "relative_intensity": null, "raman_active": true, "kinetic_energy": "Cl 50%, K 48%"}, {"frequency_cm-1": 113, "symmetry": "Bu (⊥ b)", "relative_intensity": 14, "raman_active": false, "kinetic_energy": "Cl 71%, Tc 25%", "motion": "bends Tc₂Cl₆ groups"}, {"frequency_cm-1": 115, "symmetry": "Bg", "relative_intensity": null, "raman_active": true, "kinetic_energy": "K 55%, Cl 39%"}, {"frequency_cm-1": 118, "symmetry": "Ag", "relative_intensity": null, "raman_active": true, "kinetic_energy": "Cl 95%"}, {"frequency_cm-1": 122, "symmetry": "Bg", "relative_intensity": null, "raman_active": true, "kinetic_energy": "Cl 62%, Tc 26%", "motion": "bends Tc₂Cl₆ groups"}, {"frequency_cm-1": 125, "symmetry": "Bg", "relative_intensity": null, "raman_active": true, "kinetic_energy": "K 80%"}, {"frequency_cm-1": 131, "symmetry": "Au (∥ b)", "relative_intensity": 0, "raman_active": false, "kinetic_energy": "K 86%"}, {"frequency_cm-1": 133, "symmetry": "Ag", "relative_intensity": null, "raman_active": true, "kinetic_energy": "K 61%, Cl 33%"}, {"frequency_cm-1": 135, "symmetry": "Bu (⊥ b)", "relative_intensity": 5, "raman_active": false, "kinetic_energy": "Cl 63%, Tc 23%"}, {"frequency_cm-1": 137, "symmetry": "Ag", "relative_intensity": null, "raman_active": true, "kinetic_energy": "Cl 79%, K 18%"}, {"frequency_cm-1": 137, "symmetry": "Bg", "relative_intensity": null, "raman_active": true, "kinetic_energy": "Cl 63%, Tc 36%", "motion": "bends Tc₂Cl₆ groups"}, {"frequency_cm-1": 142, "symmetry": "Bu (⊥ b)", "relative_intensity": 7, "raman_active": false, "kinetic_energy": "Cl 62%, K 27%", "motion": "bends Tc₂Cl₆ groups"}, {"frequency_cm-1": 142, "symmetry": "Au (∥ b)", "relative_intensity": 22, "raman_active": false, "kinetic_energy": "Cl 62%, K 37%"}, {"frequency_cm-1": 151, "symmetry": "Ag", "relative_intensity": null, "raman_active": true, "kinetic_energy": "Cl 80%, Tc 16%", "motion": "bends Tc₂Cl₆ groups"}, {"frequency_cm-1": 154, "symmetry": "Au (∥ b)", "relative_intensity": 0, "raman_active": false, "kinetic_energy": "Cl 82%"}, {"frequency_cm-1": 154, "symmetry": "Bu (⊥ b)", "relative_intensity": 1, "raman_active": false, "kinetic_energy": "Cl 82%, Tc 16%", "motion": "bends Tc₂Cl₆ groups"}, {"frequency_cm-1": 155, "symmetry": "Bg", "relative_intensity": null, "raman_active": true, "kinetic_energy": "Cl 85%", "motion": "bends Tc₂Cl₆ groups"}, {"frequency_cm-1": 167, "symmetry": "Au (∥ b)", "relative_intensity": 0, "raman_active": false, "kinetic_energy": "Cl 97%", "motion": "bends Tc₂Cl₆ groups"}, {"frequency_cm-1": 171, "symmetry": "Ag", "relative_intensity": null, "raman_active": true, "kinetic_energy": "Cl 75%", "motion": "bends Tc₂Cl₆ groups"}, {"frequency_cm-1": 177, "symmetry": "Bg", "relative_intensity": null, "raman_active": true, "kinetic_energy": "Cl 78%, Tc 17%", "motion": "bends Tc₂Cl₆ groups"}, {"frequency_cm-1": 177, "symmetry": "Bu (⊥ b)", "relative_intensity": 9, "raman_active": false, "kinetic_energy": "Cl 82%", "motion": "bends Tc₂Cl₆ groups"}, {"frequency_cm-1": 186, "symmetry": "Bg", "relative_intensity": null, "raman_active": true, "kinetic_energy": "Cl 64%, Tc 33%", "motion": "bends Tc₂Cl₆ groups"}, {"frequency_cm-1": 189, "symmetry": "Au (∥ b)", "relative_intensity": 0, "raman_active": false, "kinetic_energy": "Cl 80%, Tc 19%", "motion": "bends Tc₂Cl₆ groups"}, {"frequency_cm-1": 206, "symmetry": "Ag", "relative_intensity": null, "raman_active": true, "kinetic_energy": "Cl 68%, Tc 26%", "motion": "bends Tc₂Cl₆ groups"}, {"frequency_cm-1": 249, "symmetry": "Bu (⊥ b)", "relative_intensity": 0, "raman_active": false, "kinetic_energy": "Cl 95%", "motion": "stretches Tc–Cl"}, {"frequency_cm-1": 254, "symmetry": "Au (∥ b)", "relative_intensity": 0, "raman_active": false, "kinetic_energy": "Cl 96%", "motion": "stretches Tc–Cl"}, {"frequency_cm-1": 266, "symmetry": "Bg", "relative_intensity": null, "raman_active": true, "kinetic_energy": "Cl 100%", "motion": "stretches Tc–Cl antisymmetrically"}, {"frequency_cm-1": 268, "symmetry": "Ag", "relative_intensity": null, "raman_active": true, "kinetic_energy": "Cl 99%", "motion": "stretches Tc–Cl antisymmetrically"}, {"frequency_cm-1": 277, "symmetry": "Bg", "relative_intensity": null, "raman_active": true, "kinetic_energy": "Cl 90%", "motion": "stretches Tc–Cl symmetrically"}, {"frequency_cm-1": 279, "symmetry": "Ag", "relative_intensity": null, "raman_active": true, "kinetic_energy": "Cl 93%", "motion": "stretches Tc–Cl symmetrically"}, {"frequency_cm-1": 287, "symmetry": "Bu (⊥ b)", "relative_intensity": 29, "raman_active": false, "kinetic_energy": "Cl 91%", "motion": "stretches Tc–Cl"}, {"frequency_cm-1": 287, "symmetry": "Au (∥ b)", "relative_intensity": 16, "raman_active": false, "kinetic_energy": "Cl 89%", "motion": "stretches Tc–Cl"}, {"frequency_cm-1": 304, "symmetry": "Ag", "relative_intensity": null, "raman_active": true, "kinetic_energy": "Cl 64%, Tc 36%", "motion": "stretches Tc–Cl antisymmetrically"}, {"frequency_cm-1": 306, "symmetry": "Au (∥ b)", "relative_intensity": 54, "raman_active": false, "kinetic_energy": "Cl 69%, Tc 30%", "motion": "stretches Tc–Cl"}, {"frequency_cm-1": 310, "symmetry": "Bu (⊥ b)", "relative_intensity": 100, "raman_active": false, "kinetic_energy": "Cl 60%, Tc 40%", "motion": "stretches Tc–Cl"}, {"frequency_cm-1": 312, "symmetry": "Bg", "relative_intensity": null, "raman_active": true, "kinetic_energy": "Cl 61%, Tc 39%", "motion": "stretches Tc–Cl"}, {"frequency_cm-1": 316, "symmetry": "Bg", "relative_intensity": null, "raman_active": true, "kinetic_energy": "Tc 52%, Cl 48%", "motion": "stretches Tc–Cl"}, {"frequency_cm-1": 317, "symmetry": "Bu (⊥ b)", "relative_intensity": 0, "raman_active": false, "kinetic_energy": "Tc 54%, Cl 46%", "motion": "stretches Tc–Cl"}, {"frequency_cm-1": 328, "symmetry": "Au (∥ b)", "relative_intensity": 0, "raman_active": false, "kinetic_energy": "Cl 50%, Tc 50%", "motion": "stretches Tc–Cl"}, {"frequency_cm-1": 332, "symmetry": "Ag", "relative_intensity": null, "raman_active": true, "kinetic_energy": "Cl 50%, Tc 50%", "motion": "stretches Tc–Cl"}, {"frequency_cm-1": 400, "symmetry": "Ag", "relative_intensity": null, "raman_active": true, "kinetic_energy": "Tc 99%", "motion": "bends Tc₂Cl₆ groups"}, {"frequency_cm-1": 401, "symmetry": "Au (∥ b)", "relative_intensity": 0, "raman_active": false, "kinetic_energy": "Tc 100%"}]}, "ground_state": {"method": "r²SCAN+rVV10", "program": "dft", "energy_above_hull_meV_per_atom": 57, "magnetic_order": "none"}, "notes_on_the_results": {"notes": ["The Born charges, as means over directions and each element's atoms, are 1.30 for K, 1.32 for Tc and −0.87 for Cl. A line's dipole needn't follow from the mean Born charges, since their principal values run from 0.67 to 1.95 for Tc and from −1.70 to −0.17 for Cl.", "The remaining notes are on the crystal's structure and ground state.", "The crystal's relaxation began in space group Cc with 20 atoms in the primitive cell, and ended within 0.03 Å of the higher symmetry of space group C2/c."]}, "run_times": {"this_property": ["r²SCAN+rVV10 finite-difference Γ-point phonons with their ground state (20 atoms, 32 k-points): 7.2 min on 16 vCPUs (Intel Xeon).", "r²SCAN DFPT permittivity and Born charges with their ground state (20 atoms, 32 k-points, further k-points of its own for the field's response): 51 s on 16 vCPUs (Intel Xeon).", "Together these used 2.1 vCPU-hours."]}}